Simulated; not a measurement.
{"formula": "AgCoAsO4", "space_group": "I-4", "property": "refractive index and optical absorption", "method": {"name": "r²SCAN+U by independent particles, moved to HSE06's gap, without excitons, local fields, phonons or spin–orbit coupling", "program": "dft", "known_error": "We have no test on magnets, and in our tests on 54 other crystals with direct gaps over 1.2 eV, it missed the refractive index measured below the gap by 3% on average."}, "notes": ["In a magnet one shift for all transitions is crude, and those within an ion's own shell, which colour many such crystals, are missing.", "The onsets share the error of HSE06's gap. In our tests on 44 magnetic insulators of 3d metals, HSE06 missed the measured gap, mostly an edge of absorption, by 0.7 eV on average, and was usually too wide.", "The remaining notes are on the crystal's structure and ground state.", "In our tests on oxides, the gap in r²SCAN with a U missed measured ones by 0.5 eV on average, and was about as often too wide as too narrow.", "r²SCAN+U can choose the wrong magnetic order, or give one to a crystal that really has none."], "caution": "The crystal's structure or ground state is in some doubt; see the notes after the results.", "values": {"refractive_index_at_long_wavelengths": 1.78, "electronic_permittivity": 3.17, "refractive_index_at_589_nm": 1.82, "refractive_index_at_589_nm_by_polarisation": {"across c": 1.83, "along c": 1.79}, "birefringence_at_long_wavelengths": 0.033, "birefringence_at_589_nm": 0.034, "abbe_number": 28, "onset_of_direct_absorption_at_1_per_μm_eV": 3.51, "onset_above_band_gap_eV": 0.76, "onset_of_direct_absorption_at_10_per_μm_eV": 4.92, "direct_absorption_at_589_nm_per_μm": 0, "efficiency_of_an_ideal_solar_cell_0.5_μm_thick_by_direct_absorption_percent": 1.3}, "structure": {"cell": {"a": 5.338, "c": 7.539}, "sites": [["Ag", "2a", 0, 0, 0], ["Co", "2b", 0, 0, 0.5], ["As", "2c", 0, 0.5, 0.25], ["O", "8g", 0.1535, 0.2845, 0.3741]], "relaxed_in": "r²SCAN+U (U = 2.3 eV on Co)", "starting_structure": "a calculated one from the Alexandria database"}, "ground_state": {"method": "r²SCAN+U", "program": "dft", "energy_above_hull_meV_per_atom": 29, "magnetic_order": "ferromagnetic", "kind_of_order_is_decided_in_this_method": false}, "notes_on_the_results": {"notes": ["Every transition is moved up by 1.21 eV, which makes the least direct gap 3.23 eV, as in HSE06. The band gap in HSE06 is 2.75 eV, and without a phonon or the flip of a spin nothing is absorbed between the two.", "The transition across r²SCAN+U's least direct gap, at Γ, is weak: its Kane energy 2|p|²/m is 0.51 eV, as a mean over polarisations (0.00 across c and 1.5 along c). The first transition at that point whose mean Kane energy is 1 eV or more lies 0.31 eV higher.", "Some polarisation reaches 1 per μm at 3.29 eV, and at 3.58 eV all of them do, a spread of 0.28 eV. By axis, it is first reached at 3.58 eV across c and 3.29 eV along c.", "Up to 10 eV, the mean ε₂, smoothed by 0.1 eV, has peaks of 1.3 at 5.4 eV and 3.0 at 9.2 eV.", "Sunlight (AM1.5G) offers 3.6 mA/cm² above the band gap of 2.75 eV, of which a film 500 nm thick on a mirror, with no reflection at its front, absorbs 0.6 by direct transitions. With only the radiative loss of a perfect absorber with that gap, a film's efficiency would be 1.3%.", "The remaining notes are on the crystal's structure and ground state.", "The magnetic order is undecided, since the lowest states are too close to rank with confidence.", "The gap depends on the order: in r²SCAN+U and on the same k-points, another state, with opposed spins and no net moment, has a gap that is 0.10 eV wider."]}, "run_times": {"this_property": ["HSE06 single point with band energies (7 atoms, 4×4×4 k-mesh, bands at 1 k-point, spin-polarised): 20 s on 16 vCPUs (AMD EPYC).", "r²SCAN+U single point with independent-particle optics (7 atoms, 8×8×8 k-mesh, 68 bands, k·p interpolation between the k-points, spin-polarised): 75 s on 4 vCPUs (AMD EPYC).", "r²SCAN+U single point with independent-particle optics (7 atoms, 8×8×8 k-mesh, 1 k-point for the optics, 16 empty bands, spin-polarised): 60 s on 4 vCPUs (AMD EPYC).", "Together these used 14 vCPU-minutes."]}}